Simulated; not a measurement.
{"series": "Y on As's site in different crystals", "what_changes": "the host, in order of its band gap", "about": "These values are gathered from the members' own records, and the series may have further members that aren't given here. A pair of members is compared in the methods that have both. The methods disagree on it if two put it in opposite orders, each by more than any stated margin, and it's otherwise too close to tell if one is within that margin. Signs are counted likewise. A percentage is null where the mean size is within the margin. Agreement between methods doesn't show that they're right.", "quantities": [{"quantity": "formation energy from the elements at 0 K, with the Fermi level in mid-gap, in eV", "methods_and_checks": ["The guest comes from its element at 0 K, and any atom that it replaces returns to its own, so no compound limits their chemical potentials. The Fermi level is in the middle of HSE06's gap, and each method has its own lowest charge there. The elements have r²SCAN's structures and magnetic orders in each method, but for weak moments and moves worth under 0.05 eV, and any change that r²SCAN found in a larger supercell is added in each. Unless it's noted otherwise, the r²SCAN and rev-vdW-DF2 values are VASP's, shifted by our DFT code's difference from it on single points in r²SCAN. The HSE06 value comes from the same code and supercells as its levels, with no dispersion forces. The rev-vdW-DF2 value comes from single points in VASP on r²SCAN's structures and spins, at each charge within 0.5 eV of the lowest in r²SCAN. HSE06's and rev-vdW-DF2's formation energies haven't been checked against measurements."], "members": [{"member": "As2Te3 (C2/m)", "note": "HSE06's value rests on elemental Y, and a hybrid is poorly suited to a metal with partly filled d bands.", "r²SCAN+rVV10": -3.6, "HSE06": -3.68, "rev-vdW-DF2": -3.12}, {"member": "As2Se3 (C2/m)", "r²SCAN+rVV10": -4.79, "rev-vdW-DF2": -4.12}, {"member": "As2Se3 (P2_1/c)", "r²SCAN+rVV10": -3.95, "rev-vdW-DF2": -3.52}], "agreement": {"margin": 0.1, "all methods": {"on_each_member's_sign": {"agree": 3, "disagree": 0}, "on_each_pair's_order": {"agree": 3, "disagree": 0}}, "rev-vdW-DF2 against r²SCAN+rVV10": {"on_each_member's_sign": {"agree": 3, "disagree": 0}, "on_each_pair's_order": {"agree": 3, "disagree": 0}, "mean_difference": 0.527, "mean_absolute_difference_as_percent_of_the_mean_size": 12.8, "mean_absolute_difference_in_changes_between_members_as_percent_of_their_mean_size": 20.2}}}]}